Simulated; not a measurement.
{"reaction": "Ti(OEt)4 → Ti(OH)(OEt)3 + C2H4", "what": "Loss of an alkene from OEt in tetraethoxotitanium, in the gas", "ligands": {"OEt": "ethoxo", "OH": "hydroxo"}, "about": "Each species is calculated as one uncharged molecule in vacuum, in its lowest form found, whatever its form in a real solid, liquid or vapour. Molecules are chosen to fill series, and some have never been made.", "series": ["Loss of an alkene from OEt in M(OEt)4, in the gas", "Loss of an alkene from X in TiX4, in the gas", "Loss of an alkene from OEt in Ti(OEt)Z3, in the gas"], "method": {"program": "The DFT code, in Gaussian basis sets, with all electrons and scalar relativity (X2C).", "structures": "Shapes, conformers and spins were searched with the learned potential OrbMol-v2. The lowest few of each spin were then relaxed in PBE0-D3(BJ), which also gave the harmonic vibrations. That used x2c-TZVPPall on C and H, and the energies' basis on other atoms.", "energies": "Single points on those structures, each with a search for lower electronic states, in x2c-TZVPPall (quadruple zeta from K on) with added diffuse functions, and with no counterpoise correction. Open shells are unrestricted, and so is a singlet where that lowers it. Each species has the spin that is lowest in ωB97M-V, which is the main method. ωB97M(2) is a double hybrid.", "CCSD(T)": "On restricted Hartree–Fock orbitals, in x2c-TZVPPall, plus MP2's change on going to x2c-QZVPPall with added diffuse functions. Hf to Hg instead have cc-pwCVTZ-PP and cc-pwCVQZ-PP, with core potentials. The valence is correlated, with any shells just under it, and the rest is frozen. It isn't extrapolated to a complete basis.", "thermal_terms": "An ideal gas at 1 bar, of rigid rotors with PBE0-D3(BJ)'s unscaled harmonic vibrations. The entropy of modes under about 100 cm⁻¹ is damped by Grimme's formula. Only one conformer counts, so entropies and free energies of floppy molecules are rough. All the methods share these terms, and the spin–orbit shift.", "charges_and_bond_orders": "Intrinsic charges and spin populations come from the DFT code's own form of intrinsic atomic orbitals, and bond orders are Wiberg–Mayer indices in similar orbitals.", "spin_orbit_coupling": "Only degenerate radicals' first-order lowering is counted, from their PBE0 orbitals, or for a free atom from the DFT code's built-in PBE atom."}, "check_against_measurements": "This kind of step is unchecked, as the check had no such case. On 16 measured enthalpies of reductive elimination (of H2, CH4, SiH4 or a halogen, mostly from groups 13 and 14), ωB97M-V is off by a mean of 11 kJ/mol (3.7%), and passes the marks that were set beforehand.", "check_of_the_search": "Of 139 random reactions that were searched again, with 2.5 times the effort and other random starts, 0 of 263 species and 2 of 32 saddles came out over 4 kJ/mol lower. The largest fall in a barrier was 41 kJ/mol (13%). The reaction enthalpies moved by a mean of 0.1 kJ/mol (0.04%). That leaves out 1 whose repeat hadn't ended.", "products_less_reactants": {"enthalpy_at_298_K_kJ_per_mol": {"ωB97M-V": 60.1, "PBE0-D3(BJ)": 75.9, "r²SCAN-D4": 69.0, "ωB97M(2)": 64.5, "CCSD(T)": 59.0}, "agreement": "The 5 values agree on its sign. They span 17 kJ/mol, or 28% of ωB97M-V's.", "its_parts_kJ_per_mol": {"ωB97M-V electronic energy": 73.2, "spin–orbit shift": 0.0, "PBE0-D3(BJ) zero-point energy": -15.7, "heating to 298 K": 2.6}, "PBE0-D3(BJ)_entropy_at_298_K_J_per_mol_K": 154, "ωB97M-V_Gibbs_energy_at_1_bar_kJ_per_mol": {"298 K": 14, "500 K": -21, "700 K": -57}, "D3(BJ)_dispersion's_part_of_PBE0's_value_kJ_per_mol": 7.9}, "barrier": {"path": "One step, in the reactant's spin, in which a hydrogen moves from the alkyl group's second carbon to the ligand's donor atom, whose bond to that group breaks. No other mechanism was searched, and one may be faster.", "search": "It's the lowest found in 48 tries with the learned potential OrbMol-v2, refined in PBE0-D3(BJ). Only the potential's own saddle, which lies close by, was followed downhill to both sides.", "check_against_measurements": "This kind of step is unchecked, as the check had no such case. A check on 9 measured activation energies (of β-hydride elimination from alkyls of B, Al and Ga, and of the decay of SiH4, Si2H6 and GeH4) missed its marks, as only 5 gave a saddle in PBE0. With ωB97M-V added for such saddles, 9 of the same cases give one, and ωB97M-V is off by a mean of 10 kJ/mol (6.3%), and most on Si2H6, whose saddle lies under its products. Its changes between like molecules are 83% off, and too few are clear for a verdict.", "from_the_separate_reactants_to_the_saddle_without_tunnelling": {"enthalpy_at_298_K_kJ_per_mol": {"ωB97M-V": 262.2, "PBE0-D3(BJ)": 260.6, "r²SCAN-D4": 244.3, "ωB97M(2)": 259.5, "CCSD(T)": 263.2}, "agreement": "The 5 values agree on its sign. They span 19 kJ/mol, or 7% of ωB97M-V's.", "its_parts_kJ_per_mol": {"ωB97M-V electronic energy": 283.4, "spin–orbit shift": 0.0, "PBE0-D3(BJ) zero-point energy": -20.9, "heating to 298 K": -0.3}, "PBE0-D3(BJ)_entropy_at_298_K_J_per_mol_K": -4, "ωB97M-V_Gibbs_energy_at_1_bar_kJ_per_mol": {"298 K": 263, "500 K": 263, "700 K": 263}, "D3(BJ)_dispersion's_part_of_PBE0's_value_kJ_per_mol": -1.0}, "saddle_in_PBE0-D3(BJ)": {"imaginary_wavenumber_cm⁻¹": 1829, "breaking": [{"bond": "C–H", "length_Å": 1.327, "order": 0.43}, {"bond": "O–C", "length_Å": 1.993, "order": 0.38}], "forming": [{"bond": "O–H", "length_Å": 1.344, "order": 0.31}], "moving_hydrogen's_intrinsic_charge_e": 0.35, "centre's_intrinsic_charge_e": 1.48, "atoms_Å": "Ti 0.000 0.000 0.000; C 0.755 -2.092 -2.841; C 1.238 -2.321 -1.424; O 1.251 -1.136 -0.680; H -0.268 -1.711 -2.843; H 0.777 -3.024 -3.410; H 1.391 -1.364 -3.349; H 0.599 -3.063 -0.928; H 2.255 -2.731 -1.438; C -0.471 -1.550 3.112; C -1.637 -1.410 2.155; O -1.243 -0.942 0.901; H 0.014 -0.584 3.263; H 0.268 -2.249 2.714; H -0.811 -1.923 4.081; H -2.131 -2.380 2.021; H -2.384 -0.725 2.573; C 0.835 2.219 -2.550; C -0.567 1.650 -2.494; O -0.795 0.905 -1.338; H 1.575 1.416 -2.532; H 0.980 2.798 -3.465; H 1.017 2.874 -1.696; H -1.303 2.462 -2.535; H -0.746 1.012 -3.370; C 3.216 2.127 1.027; C 2.908 0.795 1.320; O 0.956 1.084 1.041; H 1.896 2.036 0.916; H 3.622 2.365 0.052; H 3.450 2.803 1.839; H 2.965 0.014 0.570; H 2.789 0.463 2.343"}}, "rates": {"method": "Transition-state theory for this one path, with no tunnelling or recrossing. It's capped where the step or its reverse would outrun the collisions of hard spheres 5 Å across. It's the forward rate alone, in the high-pressure limit, so a small molecule at a reactor's pressure can be far slower, and a surface far faster. The rates aren't checked against measurements, and an error of 10 kJ/mol changes one 8-fold at 300 °C. The methods share their entropies, whose error can be tenfold too, and isn't in the spread.", "200 °C": {"log10_of_the_rate_per_s": {"ωB97M-V": -16.1, "PBE0-D3(BJ)": -15.9, "r²SCAN-D4": -14.1, "ωB97M(2)": -15.8, "CCSD(T)": -16.2}, "spread_across_methods_in_powers_of_ten": 2.1, "in_ωB97M-V": {"set_by": "the saddle", "ΔH_kJ_per_mol": 263, "log10_of_the_prefactor_of_exp(−ΔH/RT)_per_s": 13.0}}, "300 °C": {"log10_of_the_rate_per_s": {"ωB97M-V": -10.9, "PBE0-D3(BJ)": -10.8, "r²SCAN-D4": -9.3, "ωB97M(2)": -10.7, "CCSD(T)": -11.0}, "spread_across_methods_in_powers_of_ten": 1.7, "in_ωB97M-V": {"set_by": "the saddle", "ΔH_kJ_per_mol": 264, "log10_of_the_prefactor_of_exp(−ΔH/RT)_per_s": 13.1}}, "400 °C": {"log10_of_the_rate_per_s": {"ωB97M-V": -7.2, "PBE0-D3(BJ)": -7.1, "r²SCAN-D4": -5.9, "ωB97M(2)": -7.0, "CCSD(T)": -7.3}, "spread_across_methods_in_powers_of_ten": 1.5, "in_ωB97M-V": {"set_by": "the saddle", "ΔH_kJ_per_mol": 264, "log10_of_the_prefactor_of_exp(−ΔH/RT)_per_s": 13.2}}}, "species": [{"species": "Ti(OEt)4", "name": "tetraethoxotitanium", "formula": "C8H20O4Ti", "spin": "singlet", "starts_relaxed": {"by the learned potential": 48, "by DFT, until clearly higher": 2}, "in_PBE0-D3(BJ)": {"bonds_to_the_centre": [{"ligand": "OEt", "count": 4, "distances_Å": {"Ti–O": 1.797}, "bond_order": 0.96, "relaxed_force_constant_N_per_m": 332, "ligand's_intrinsic_charge_e": -0.38}], "angles_degrees": {"O–Ti–O": [108, 109, 110, 111, 112]}, "centre's_charge_e": {"intrinsic": 1.49, "Bader": 2.32}, "dipole_moment_D": 0.45, "highest_filled_level_eV": -7.48, "orbital_gap_eV": 6.9, "zero_point_energy_kJ_per_mol": 737.7, "entropy_at_298_K_J_per_mol_K": 611, "strongest_harmonic_infrared_bands_[cm⁻¹,km/mol]": [[633, 507], [1165, 606], [1177, 682], [1180, 500], [3010, 320]], "atoms_Å": "Ti 0.000 0.000 0.000; C -1.296 -3.395 -0.333; C -0.127 -2.803 -1.092; O 0.410 -1.695 -0.432; H -0.987 -3.695 0.670; H -1.684 -4.275 -0.851; H -2.104 -2.667 -0.241; H 0.666 -3.551 -1.204; H -0.444 -2.513 -2.102; C -0.270 -1.049 3.322; C -1.507 -0.655 2.542; O -1.194 -0.013 1.341; H 0.328 -0.169 3.566; H 0.350 -1.735 2.740; H -0.547 -1.545 4.255; H -2.110 -1.545 2.324; H -2.131 0.019 3.139; C 0.124 2.941 -2.128; C -0.630 1.680 -2.489; O -0.761 0.816 -1.400; H 1.130 2.700 -1.778; H 0.208 3.597 -2.997; H -0.396 3.483 -1.336; H -1.635 1.932 -2.847; H -0.119 1.157 -3.307; C 1.264 2.766 1.908; C 2.169 1.668 1.393; O 1.510 0.810 0.512; H 0.404 2.343 2.430; H 0.894 3.377 1.083; H 1.805 3.414 2.600; H 3.030 2.101 0.872; H 2.564 1.080 2.231"}}, {"species": "Ti(OH)(OEt)3", "name": "triethoxo(hydroxo)titanium", "formula": "C6H16O4Ti", "spin": "singlet", "starts_relaxed": {"by the learned potential": 52, "by DFT, until clearly higher": 3}, "in_PBE0-D3(BJ)": {"bonds_to_the_centre": [{"ligand": "OH", "count": 1, "distances_Å": {"Ti–O": 1.821}, "bond_order": 0.93, "relaxed_force_constant_N_per_m": 338, "ligand's_intrinsic_charge_e": -0.43}, {"ligand": "OEt", "count": 3, "distances_Å": {"Ti–O": 1.783}, "bond_order": 0.99, "relaxed_force_constant_N_per_m": 369, "ligand's_intrinsic_charge_e": -0.35}], "angles_degrees": {"O–Ti–O": [107, 109, 111]}, "centre's_charge_e": {"intrinsic": 1.51, "Bader": 2.33}, "dipole_moment_D": 2.82, "highest_filled_level_eV": -7.63, "orbital_gap_eV": 7.02, "zero_point_energy_kJ_per_mol": 587.8, "entropy_at_298_K_J_per_mol_K": 546, "strongest_harmonic_infrared_bands_[cm⁻¹,km/mol]": [[637, 187], [746, 242], [1181, 838], [1232, 289], [3011, 221]], "atoms_Å": "Ti 0.000 0.000 0.000; O -0.808 1.281 -1.011; H -1.021 1.249 -1.943; C -0.139 -0.984 3.398; C 0.361 0.392 3.014; O 0.238 0.640 1.647; H 0.439 -1.761 2.892; H -0.045 -1.136 4.475; H -1.187 -1.104 3.119; H 1.415 0.503 3.297; H -0.201 1.161 3.555; C 3.378 -0.677 0.912; C 2.909 -0.846 -0.517; O 1.580 -0.462 -0.685; H 4.425 -0.971 1.007; H 2.785 -1.296 1.588; H 3.278 0.363 1.227; H 3.012 -1.894 -0.826; H 3.532 -0.249 -1.192; C 0.260 -3.554 -0.038; C -1.070 -2.872 0.198; O -0.985 -1.486 0.080; H 0.153 -4.637 0.048; H 0.999 -3.224 0.696; H 0.642 -3.319 -1.032; H -1.445 -3.116 1.200; H -1.813 -3.238 -0.520"}}, {"species": "C2H4", "name": "ethylene", "formula": "C2H4", "smiles": "C=C", "spin": "singlet"}], "run_times": ["search over shapes, conformers and spins, with the learned potential OrbMol-v2, 3 runs (6 to 33 atoms): 14 to 413 s each on 4 vCPUs (AMD EPYC).", "PBE0-D3(BJ) relaxations and vibrations, in the DFT code, 2 runs (27 to 33 atoms): 264 to 284 s each on 16 vCPUs (AMD EPYC).", "single points in four functionals, with PBE0's charges and bond orders, in the DFT code, 3 runs (27 to 33 atoms): 94 to 164 s each on 16 vCPUs (AMD EPYC).", "PBE0-D3(BJ) relaxations and vibrations, in the DFT code (6 atoms): 10 s on 4 vCPUs (AMD EPYC).", "single points in four functionals, with PBE0's charges and bond orders, in the DFT code (6 atoms): 17 s on 4 vCPUs (AMD EPYC).", "CCSD(T) in a triple-zeta basis, and MP2 in a quadruple-zeta one, in the DFT code, 3 runs (27 to 33 atoms): 43 to 55 s each on one H200.", "CCSD(T) in a triple-zeta basis, and MP2 in a quadruple-zeta one, in the DFT code (6 atoms): 5 s on 4 vCPUs (AMD EPYC).", "search for the saddle point, with the learned potential OrbMol-v2 (33 atoms): 1,093 s on 4 vCPUs (AMD EPYC).", "PBE0-D3(BJ) saddle search and vibrations, in the DFT code (33 atoms): 145 s on 16 vCPUs (AMD EPYC)."]}